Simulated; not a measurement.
{"film": "TiSi2", "face": "C54-TiSi₂(131)", "precursor": "TiCpCl3", "co_reactants": ["Si3H8"], "abbreviations": {"CpH": "cyclopentadiene, C5H6", "Cp": "cyclopentadienyl, C5H5"}, "about": "A calculated cycle of thermal atomic layer deposition (ALD), in growth on one face of the film itself, so it says nothing of nucleation on another material. Its values are calculated, and use a measurement only where they say so. The precursor and the process may never have been tried, and volatility wasn't calculated. * marks an adsorbed species, (g) a gas and (s) a solid. Formulas show which atoms are joined, and no multiple bonds.", "caveat": "In rev-vdW-DF2's tests of this slab with Cl, CO and an adatom, a finer k-mesh than the energies' moved an energy of adsorption by up to 0.01 eV (0.8%), a wider cell (where the site was the same) by 0.008 eV (0.5%), and more held layers by 0.01 eV (0.7%), where the percentages are of those energies' mean size. By rev-vdW-DF2's static energies this ending would take up more Si even at the film's Si-poor limit, so a lone fragment here binds to a face that would probably be partly covered. The film is taken to be this form of the crystal, though it may grow in another, or be amorphous.", "series": ["Thermal ALD on C54-TiSi₂(131) with Si3H8, in which the metal's precursor changes", "Thermal ALD on C54-TiSi₂(131) from TiCpCl3, in which the co-reactant changes", "Thermal ALD from TiCpCl3 and Si3H8, in which the film or its face changes"], "conditions": "TiCpCl3 at 10 Pa for 2 s, then Si3H8 at 100 Pa for 10 s, each followed by 5 s in vacuum.", "method": {"slab": "The slab was cut from the crystal at rev-vdW-DF2's lattice (a = 4.805, b = 8.267, c = 8.541 Å), and is 7.5 Å thick, with its lowest 50% of atoms held and Si and Ti outermost. In rev-vdW-DF2 its surface energy is 10% above that of the lowest face that was tried, (111), at chemical potentials midway between those of the film's equilibria with its two neighbouring solids.", "dft": "Plane-wave PAW DFT in our DFT code. Each adsorbed fragment and each step was calculated alone on a slab about 11 to 14 Å wide. Learned potentials proposed poses and paths, and rev-vdW-DF2 gave the structures and the adsorbates' harmonic vibrations. r²SCAN+rVV10, optB88-vdW and RPBE are single points on those. optB88-vdW is close kin to rev-vdW-DF2, so their agreement shows little. RPBE has no dispersion, and can leave a molecule unbound on those structures, which acts as a false barrier to its landing, so its kinetics means little for bulky precursors.", "network": "The steps were listed by rule: the loss of each ligand, the scissions of small fragments, chosen transfers of H and of ligands, and the ways to volatile products. A step outside that list may be faster. A metal complex or silane that any of our cycles doses is taken only in the pose in which it lands, even where a step makes it on the face. Some have a form that is lower by 0.2 to about 2 eV, so such a step can be far too slow. A larger ligand breaks down only by the one or two routes that a rough search with the learned potential PET-MAD found easiest, and takes H in one order. That choice matters: for one Ru precursor, adding other cycles' carbon fragments cut the growth 7 to 600 times, and the precursor's own deposition thousands of times.", "rates": "Harmonic transition-state theory, on the adsorbates' own modes less a saddle's lowest, with those under 50 cm⁻¹ raised to that, and ideal gases with their full entropy. There's no tunnelling, and equivalent paths count once. Diffusion and a molecule's landing in its adsorbed state are assumed to have no barrier. An atom joins or leaves a solid, with no barrier, as a bare adatom. On a flat face a lone one usually lies well above the solid, so the last ligand may leave more easily at a real step or island. A metal atom can also do so with one of the face's O, as at a kink, and in a further run with one halogen. Either can give etching, which may or may not be real. Where DFT's layers of a compound film's own elements, or of Al or Zn, gather into islands, atoms also pass straight between those and the solids, which can speed etching as well as growth, though a step's values are a lone adatom's. Other atoms first have to leave theirs.", "simulation": "Our own mean-field rate equations, with 15 sites a nm² and nothing fitted to measurements, ran from the clean face for up to 100 cycles. Residues can go on building up for thousands, so even a growth that isn't marked as still changing may later fall, or stop. By-products never return, one with a metal, Si or B but no C or H leaves no faster than its vapour pressure in that functional allows (where it isn't also a reactant, and the calculated solids and 100 Pa of O2 can make it up; RPBE's is often many powers of ten above the others', and can give false etching), and the face keeps its structure. In a cycle, residues stay on top and block the face, and a solid that their chemical potentials favour is only noted. The precursor was also run by itself, on the steps that all its cycles on this face share, and once more with its metal's carbides, nitrides, oxides and phosphides free to grow and one atomic layer of the film within reach. Any carbon of its own can also become graphite, with no barrier, in a third such run, and in no other. In those three its own O, and its N except on a nitride, are crowded as its other fragments are. No other solid has a surface of its own, so the model can miss the growth of an oxide that ends a real window. The cycles ended sooner only where they repeated exactly, or were very slow to integrate. Any others are marked as still changing if their deposit varied by over 5% plus 0.005 atoms a nm² in the last 30, unless they swing. A swing's mean can depend on the time steps. The metal and each calculated compound of the film's two elements can grow, with no barrier to nucleation or to mixing, though a bare metal atom reaches a compound only through its pure solid, and one atomic layer of the earlier film can react in each cycle, or in the whole of a reactant's run by itself. Many windows rest on that depth. Si or B that nothing takes up stays adsorbed, so its dose limits itself by assumption. Bare foreign adatoms that are under 1e-20 a site name no solid, unless the face also holds islands of them, or bare carbon chains.", "crowding": "A fragment's binding weakens as in DFT's layers of it, or of one with the same two or more atoms other than H, and steeply beyond the densest, which a small cell can make too sharp for a large ligand. Any other, and NH3, is raised by the layer's spreading pressure times its van der Waals footprint, and if it's volatile by at most its binding. Any attraction in DFT's layers is left out, unless single atoms gather into islands. A gas with a calculated vapour pressure counts as volatile above 1e-4 Pa, a sharp switch that can itself start or stop the growth. Only this cycle's own layers lend their curves, so another cycle on this face may crowd the same fragment differently. A molecule that may lie on top of the layer takes almost no room, so one that evaporates slowly can pile up past a layer. A metal complex's saddle is raised as its reactants are, and any other by the mean of its two sides. There are no hydrogen bonds between unlike species, so NH3 and H2O are hindered too much. In 5678 of our rev-vdW-DF2 calculations of a fragment or a saddle in a layer of another, made after this rule was chosen, the mean rise was 0.52 eV, and 0.80 eV by this rule, whose mean error was 0.50 eV (77% of the rises' mean size). 40% of those layers were of O, CO, Cl or F, and 75% on pure metals. A full layer can jam, since a step's products need their whole size in it, which can give a false lack of growth. Growth can be very sensitive to those sizes: making one residue 7% smaller cut one cycle's a hundredfold, and giving fragments that differ only in H their own sizes, in place of one, moved some onsets by over 200 K, in several functionals alike. The model also assumes that H crowds only H, that bare metal atoms crowd only each other, that a co-reactant's own O, N, halogen, Si, B, Al or Zn species crowd only each other (but for O beside a halide or oxide precursor), and that all the rest crowd each other. In DFT's layers those groups do crowd each other. The assumption stands in for a real layer's defects and for reactions on top of it, so the groups' amounts can add up to more than a real face holds. One further run has a single group. Where a layer was calculated in two cells, and its lone fragment binds more strongly in the wider one than in the narrower, that gain is left out, as is any smaller repulsion."}, "checks_against_measurements": ["This model missed our pass mark against published processes (70% of each outcome right, and temperatures within 50 K, better than guessing their median and 75% in order). So did an earlier version, whose cases guided its changes. It ran at its own doses, on flat faces, and is fitted to no case, but wasn't built blind to any. Growth counted, self-limited or not, at any temperature that the paper tried, unless one foreign solid stayed favoured. The figures are rev-vdW-DF2's. Its new cases are too few for a pass. Of 6 processes that grew the metal, it grew it in 3, but all of those are just old cases with one more dose. In 6 that grew an oxide or a nitride, it grew no metal, but nothing else either. For 7 precursors, its temperatures of decomposition were a mean 219 K from the published ones (42% of the absolute temperature; +162 K with its sign), or 120 K (23%; +40 K) if their carbon can become graphite, against 85 K for guessing their median. Many of the published ones are only upper bounds, and one is disputed. On the old cases, which are no test of the changes, it grew the metal in 19 of the 24 that did (RPBE in 4, and rev-vdW-DF2 in 2 if every adsorbate crowds every other), and wrongly in 3 of the 11 that didn't. It was off by 78 K (16%; +58 K) in 18 lowest reported temperatures of growth, against 47 K for guessing, and by 267 K (50%; +255 K) in 8 of decomposition, or 126 K (24%; +37 K) with graphite, against 86 K. Temperatures outside 50 to 650 °C count as those ends, and without graphite 9 of the 15 precursors didn't decompose below 650 °C. Most of the processes that grew the metal burn the ligands of Ru, Rh or Ir, and none confirms the model's growth from a chloride, or of a silicide or an aluminide.", "The model also missed our pass mark on published processes for Co, Cu, Ni, Pt, W and four nitrides, with no silicide or aluminide among them. They were listed beforehand, but the model was then changed after runs on closely related cycles, and a few weren't calculated. In rev-vdW-DF2 it grew the metal in 13 of 15 that did (7 if every adsorbate crowds every other, and 4 in RPBE), though two of those were only a Cu precursor's own decomposition. The count stayed at 13 until more of nitrogen's steps were added, which made it 14, but that came after these results had been seen, so the gain is no test. It grew the metal in just 2 of 12 more that had been set aside as poorer tests. It grew a conducting nitride in 2 of 10 that did, and only from 450 °C. Of 28 that gave an oxide, another nitride or nothing, it wrongly grew the conductor in 11 (4 with that crowding), and nothing in 14. With O₂ or O₃ as the only co-reactant, all 12 processes of Co, Cu, Ni and W really gave oxides, but it gave the metal in 7. It was off by a mean 122 K (23% of the absolute temperature; +89 K with its sign) in 11 lowest reported temperatures of growth, most of all on the nitrides, against 79 K for guessing their median. In 11 temperatures of decomposition, many only bounds and none on Cu or Ni, it was off by 264 K (51%; +264 K), or 135 K (26%; +84 K) with graphite, against 66 K. Those figures count as 650 °C the 2 that didn't grow below that, and the 7 that didn't decompose (1 with graphite).", "Against the tabulated enthalpies of 26 whole reactions of 12 precursors (halides, carbonyls and RuO₄), for each molecule of precursor, the mean absolute error was 1.57 eV (47% of the mean size) in rev-vdW-DF2, 1.59 (47%) in r²SCAN+rVV10, 1.94 (57%) in optB88-vdW and 1.76 (52%) in RPBE. Every one was too far uphill in every method, so the methods' spread doesn't show this error. VASP repeated three of them in all but RPBE, and was a further 0.05 to 0.36 eV uphill (2% to 13% of the error). In rev-vdW-DF2, 93 differences between them of over 0.3 eV (5.1 on average) were 15% off, and 95% had the right sign. So rev-vdW-DF2 missed our pass mark (0.5 eV and 15%). For 3 that burn two precursors' ligands, the mean absolute error was 5.53 eV (8.9% of the mean size) in rev-vdW-DF2, 4.46 (7.1%) in r²SCAN+rVV10, 5.67 (9.1%) in optB88-vdW and 4.88 (7.8%) in RPBE. So rev-vdW-DF2 missed our pass mark (the same).", "Against 15 barriers of small molecules on Ru, Rh, Ir and NiAl, derived from measurements (three are those of functionals that match molecular beams, one of them RPBE), the mean absolute error was 0.41 eV (46% of the mean size) in rev-vdW-DF2, 0.50 (55%) in r²SCAN+rVV10, 0.35 (39%) in optB88-vdW and 0.16 (18%) in RPBE. On average rev-vdW-DF2 put the 7 from the gas 0.56 eV (77%) too low, the 5 splittings on the surface 0.29 eV (31%) too low and the 3 recombinations 0.28 eV (22%) too high. In rev-vdW-DF2, 29 differences between them of over 0.2 eV (0.87 on average) were 58% off, and 86% had the right sign. So rev-vdW-DF2 missed our pass mark (0.2 eV and 25%, with differences under 50% off and 85% right in sign). RPBE met it. Trends between faces are barely tested. No measured case had a halogen, a precursor or a large ligand, or was on Mo or a silicide.", "Against 9 binding energies of H, O and small molecules on Ru, Rh and Ir, derived from measurements, the mean absolute error was 0.33 eV (29% of the mean size) in rev-vdW-DF2, 0.49 (43%) in r²SCAN+rVV10, 0.33 (29%) in optB88-vdW and 0.29 (25%) in RPBE. In rev-vdW-DF2, all of them were too strong. RPBE's error is mostly that of NH₃ and two alkanes, which it binds too weakly or not at all. In rev-vdW-DF2, 7 differences between them of over 0.2 eV (0.61 on average) were 25% off, and 100% had the right sign. So rev-vdW-DF2 missed our pass mark (0.2 eV and 25%, with differences under 50% off and 85% right in sign). Trends between faces are barely tested. No measured case had a halogen, a precursor or a large ligand, or was on Mo or a compound."], "this_network": {"fragments": 84, "steps": {"with a saddle": 111, "with no saddle on their lowest proposed path": 3, "with an estimated top": 2, "dropped, since a fragment of theirs falls apart by itself": 2, "left out for want of a value": 2}, "layers": 14, "left_out": ["TiCpCl3* + H* → TiCpCl2* + HCl*", "SiCl* + H* → HCl* + Si*"]}, "how_steps_are_given": "Each functional's list is the reaction energy and the barrier (electronic, in eV), and log10 of the rate constant per second at 200, 300 and 400 °C. All are for the bare face, and count from reactants that lie apart, so crowding changes them. A rate is the constant times each reactant's coverage, and a landing's is for one site at its dose's pressure. The bonds and the prefactor are rev-vdW-DF2's, and the prefactor goes with the electronic barrier at 300 °C. The lists of fastest steps rank only scissions, chosen transfers and desorption, and not additions or most other reverse steps, which may be faster.", "cycle": {"simulation": "rev-vdW-DF2's at 400 °C", "outcome": "no growth of TiSi2, with solid C favoured", "route": "A closed route for one unit of film, which doesn't run at any useful rate. It's pieced together from the commonest steps in any of that simulation's cycles, with a preference for taking up a co-reactant and for ordinary by-products.", "net": {"reaction": "TiCpCl3(g) + Si3H8(g) → TiSi2(s) + CpH(g) + SiCl2(g) + 3 H2(g) + HCl(g)", "electronic energy, and free energy at 200, 300 and 400 °C with each gas at 1 bar, in eV": {"rev-vdW-DF2": [2.42, 0.06, -0.39, -0.83], "r²SCAN+rVV10": [3.06, 0.7, 0.25, -0.19], "optB88-vdW": [2.94, 0.58, 0.13, -0.32], "RPBE": [2.56, 0.2, -0.25, -0.7]}, "agreement": "The functionals disagree on the sign at 300 °C, where they differ by up to 0.64 eV, or 251% of its mean size.", "by_other_methods": {"about": "Enthalpy at 298 K, partly from measurement. The gases and the solid's free atoms are in each method, in Gaussians, with rev-vdW-DF2's vibrations. The atoms condense by their elements' measured enthalpies of sublimation (CRC Handbook, 2000), and a compound forms from its elements in rev-vdW-DF2. It has no spin–orbit coupling, whose lowering of a heavy atom would put deposition further downhill. No rate or simulation uses it. Against the tabulated enthalpies of 12 reductions of gaseous halides and oxides by H₂, the mean absolute error was 0.46 eV (20% of the mean size) in ωB97M-V, 0.55 (23%) in ωB97M(2) and 0.35 (15%) in CCSD(T). So ωB97M-V missed our pass mark (0.5 eV and 15%). On the 26 reactions by which the slabs' methods were checked, the mean absolute error was 0.72 eV (21% of the mean size) in ωB97M-V, 0.85 (25%) in ωB97M(2) and 0.32 (9.4%) in CCSD(T). On the 3 that burn ligands, the mean absolute error was 1.68 eV (2.7% of the mean size) in ωB97M-V, 1.68 (2.7%) in ωB97M(2) and 0.32 (2.1%) in CCSD(T) (on the 1 that gave a value). No scored case had Rh or Ir.", "enthalpy_at_25_°C_eV": {"CCSD(T)": 2.05, "ωB97M-V": 1.48, "ωB97M(2)": 2.05}}}, "doses": [{"dose": "TiCpCl3", "sum": "TiCpCl3(g) + Si* → Ti(cyclo[CCHCHCHCH])* + SiCl2(g) + HCl(g)", "steps": [{"step": "TiCpCl3(g) → TiCpCl3*", "rev-vdW-DF2": [-2.83, 0.0, 3.7, 3.7, 3.7], "r²SCAN+rVV10": [-2.91, 0.0, 3.7, 3.7, 3.7], "optB88-vdW": [-2.86, 0.0, 3.7, 3.7, 3.7], "RPBE": [-0.94, 0.0, 3.7, 3.7, 3.7]}, {"step": "TiCpCl3* → TiCpCl2* + Cl*", "rev-vdW-DF2": [-1.48, 0.01, 12.2, 12.2, 12.2], "r²SCAN+rVV10": [-1.58, 0.0, 12.3, 12.3, 12.3], "optB88-vdW": [-1.52, 0.03, 12.0, 12.0, 12.1], "RPBE": [-1.76, 0.01, 12.1, 12.1, 12.1], "bonds_at_the_saddle": "Ti–Cl 2.79 Å", "log10_prefactor": 12.2}, {"step": "TiCpCl2* → TiCpCl* + Cl*", "rev-vdW-DF2": [-0.24, 0.58, 6.6, 7.7, 8.5], "r²SCAN+rVV10": [-0.2, 0.6, 6.5, 7.6, 8.4], "optB88-vdW": [-0.22, 0.56, 6.9, 7.9, 8.6], "RPBE": [-0.25, 0.52, 7.3, 8.3, 9.0], "bonds_at_the_saddle": "Ti–Cl 3.76 Å", "log10_prefactor": 12.8}, {"step": "TiCpCl* → Ti(Cp)* + Cl*", "rev-vdW-DF2": [0.8, 1.14, 0.8, 3.0, 4.5], "r²SCAN+rVV10": [0.77, 1.14, 0.9, 3.0, 4.5], "optB88-vdW": [0.76, 1.1, 1.2, 3.3, 4.8], "RPBE": [0.64, 0.99, 2.4, 4.3, 5.6], "bonds_at_the_saddle": "Ti–Cl 2.95 Å", "log10_prefactor": 13.0}, {"step": "Ti(Cp)* → Ti(cyclo[CCHCHCHCH])* + H*", "rev-vdW-DF2": [0.33, 0.92, 4.3, 5.8, 6.8], "r²SCAN+rVV10": [0.51, 1.05, 2.9, 4.7, 5.9], "optB88-vdW": [0.41, 0.97, 3.8, 5.4, 6.5], "RPBE": [0.66, 1.04, 3.1, 4.8, 6.0], "bonds_at_the_saddle": "C–H 1.71 Å", "log10_prefactor": 13.9}, {"step": "Cl* + Si* → SiCl*", "rev-vdW-DF2": [1.02, 1.03, 1.0, 3.0, 4.3], "r²SCAN+rVV10": [0.97, 0.98, 1.5, 3.3, 4.6], "optB88-vdW": [1.07, 1.07, 0.5, 2.6, 4.0], "RPBE": [0.91, 0.93, 2.1, 3.8, 5.1], "bonds_at_the_saddle": "Si–Cl 2.11 Å", "log10_prefactor": 12.0}, {"step": "SiCl* + Cl* → SiCl2*", "rev-vdW-DF2": [0.21, 0.23, 9.3, 9.7, 10.0], "r²SCAN+rVV10": [0.21, 0.23, 9.2, 9.7, 10.0], "optB88-vdW": [0.27, 0.27, 8.8, 9.3, 9.7], "RPBE": [0.42, 0.43, 7.2, 8.0, 8.5], "bonds_at_the_saddle": "Si–Cl 2.56 Å", "log10_prefactor": 11.7}, {"step": "SiCl2* → SiCl2(g)", "rev-vdW-DF2": [3.43, 3.43, -18.3, -12.2, -7.9], "r²SCAN+rVV10": [3.86, 3.86, -23.0, -16.0, -11.1], "optB88-vdW": [3.34, 3.34, -17.4, -11.4, -7.2], "RPBE": [2.53, 2.53, -8.8, -4.3, -1.1], "log10_prefactor": 18.0}, {"step": "Cl* + H* → HCl(g)", "note": "No minimum was found for HCl*, whose pieces stand for it.", "rev-vdW-DF2": [2.25, 2.25, -8.7, -4.5, -1.7], "r²SCAN+rVV10": [2.33, 2.33, -9.5, -5.2, -2.3], "optB88-vdW": [2.33, 2.33, -9.5, -5.2, -2.2], "RPBE": [1.76, 1.76, -3.4, -0.2, 2.0], "log10_prefactor": 15.3}]}, {"dose": "Si3H8", "sum": "Ti(cyclo[CCHCHCHCH])* + Si3H8(g) → TiSi2(s) + CpH(g) + 3 H2(g) + Si*", "steps": [{"step": "Si3H8(g) → Si3H8*", "rev-vdW-DF2": [-2.23, 0.0, 4.9, 4.9, 4.8], "r²SCAN+rVV10": [-2.44, 0.0, 4.9, 4.9, 4.8], "optB88-vdW": [-1.89, 0.0, 4.9, 4.9, 4.8], "RPBE": [-0.68, 0.0, 4.9, 4.2, 3.4]}, {"step": "Si3H8* → SiH3SiHSiH3* + H*, with no saddle by assumption", "note": "Many starts of Si3H8* fell apart as they relaxed on the learned potential PET-MAD, so the simulation lets it split and rejoin with no saddle, beside any path that has one. DFT didn't test that.", "reaction_energy_eV": {"rev-vdW-DF2": -0.62, "r²SCAN+rVV10": -0.6, "optB88-vdW": -0.65, "RPBE": -0.61}}, {"step": "SiH3SiHSiH3* → SiH3SiH* + SiH3*", "rev-vdW-DF2": [-0.83, 0.06, 12.2, 12.3, 12.4], "r²SCAN+rVV10": [-0.87, 0.05, 12.3, 12.4, 12.4], "optB88-vdW": [-0.72, 0.06, 12.1, 12.2, 12.3], "RPBE": [-0.83, 0.06, 12.1, 12.2, 12.3], "bonds_at_the_saddle": "Si–Si 2.72 Å", "log10_prefactor": 12.8}, {"step": "SiH3SiH* → SiH3* + SiH*", "rev-vdW-DF2": [-0.61, 0.08, 11.8, 12.0, 12.1], "r²SCAN+rVV10": [-0.71, 0.09, 11.8, 11.9, 12.0], "optB88-vdW": [-0.67, 0.09, 11.8, 11.9, 12.0], "RPBE": [-0.66, 0.12, 11.4, 11.6, 11.8], "bonds_at_the_saddle": "Si–Si 3.07 Å", "log10_prefactor": 12.7}, {"step": "SiH3* → SiH2* + H*", "times": "2", "rev-vdW-DF2": [-0.07, 0.37, 9.9, 10.6, 11.0], "r²SCAN+rVV10": [-0.07, 0.4, 9.7, 10.3, 10.8], "optB88-vdW": [-0.06, 0.36, 10.0, 10.7, 11.1], "RPBE": [-0.03, 0.41, 9.5, 10.2, 10.7], "bonds_at_the_saddle": "Si–H 2.75 Å", "log10_prefactor": 13.8}, {"step": "SiH2* → SiH* + H*", "times": "2", "rev-vdW-DF2": [0.02, 0.31, 10.5, 11.0, 11.4], "r²SCAN+rVV10": [0.13, 0.35, 10.1, 10.7, 11.1], "optB88-vdW": [0.03, 0.34, 10.2, 10.7, 11.2], "RPBE": [0.09, 0.32, 10.4, 10.9, 11.3], "bonds_at_the_saddle": "Si–H 2.15 Å", "log10_prefactor": 13.7}, {"step": "SiH* → Si* + H*", "times": "3", "rev-vdW-DF2": [-0.06, 0.19, 11.5, 11.9, 12.1], "r²SCAN+rVV10": [-0.04, 0.22, 11.2, 11.6, 11.8], "optB88-vdW": [-0.04, 0.22, 11.2, 11.6, 11.8], "RPBE": [-0.04, 0.19, 11.6, 11.9, 12.1], "bonds_at_the_saddle": "Si–H 1.98 Å", "log10_prefactor": 13.5}, {"step": "Ti(cyclo[CCHCHCHCH])* + H* → Ti(Cp)*", "rev-vdW-DF2": [-0.33, 0.59, 7.1, 8.2, 9.0], "r²SCAN+rVV10": [-0.51, 0.53, 7.7, 8.7, 9.4], "optB88-vdW": [-0.41, 0.56, 7.4, 8.5, 9.2], "RPBE": [-0.66, 0.38, 9.3, 10.0, 10.6], "bonds_at_the_saddle": "C–H 1.71 Å", "log10_prefactor": 13.4}, {"step": "2 H* → H2*", "times": "3", "rev-vdW-DF2": [0.09, 0.53, 7.7, 8.7, 9.4], "r²SCAN+rVV10": [0.08, 0.51, 8.0, 8.9, 9.5], "optB88-vdW": [0.07, 0.58, 7.2, 8.2, 9.0], "RPBE": [0.02, 0.5, 8.0, 8.9, 9.6], "bonds_at_the_saddle": "H–H 1.12 Å", "log10_prefactor": 13.3}, {"step": "H2* → H2(g)", "times": "3", "rev-vdW-DF2": [0.39, 0.39, 10.4, 10.9, 11.3], "r²SCAN+rVV10": [0.43, 0.43, 9.9, 10.5, 11.0], "optB88-vdW": [0.38, 0.38, 10.4, 11.0, 11.3], "RPBE": [0.17, 0.17, 12.7, 12.8, 12.9], "log10_prefactor": 14.3}, {"step": "TiCpCl2* → TiCl2* + (Cp)*", "note": "Its top is the highest of several saddles.", "rev-vdW-DF2": [-0.27, 1.24, 0.4, 2.6, 4.2], "r²SCAN+rVV10": [-0.16, 1.31, -0.4, 2.0, 3.7], "optB88-vdW": [-0.22, 1.23, 0.4, 2.7, 4.3], "RPBE": [-0.14, 1.33, -0.6, 1.8, 3.5], "bonds_at_the_saddle": "Ti–C 3.28 Å", "log10_prefactor": 13.5}, {"step": "(Cp)* + H* → CpH*", "rev-vdW-DF2": [0.85, 1.06, 0.7, 2.8, 4.3], "r²SCAN+rVV10": [0.83, 1.09, 0.3, 2.5, 4.0], "optB88-vdW": [0.85, 1.07, 0.6, 2.7, 4.2], "RPBE": [0.82, 1.0, 1.4, 3.4, 4.8], "bonds_at_the_saddle": "C–H 1.11 Å", "log10_prefactor": 12.1}, {"step": "CpH* → CpH(g)", "rev-vdW-DF2": [1.58, 1.58, 1.6, 4.4, 6.3], "r²SCAN+rVV10": [1.64, 1.64, 1.0, 3.9, 5.9], "optB88-vdW": [1.55, 1.55, 1.9, 4.7, 6.6], "RPBE": [0.37, 0.37, 13.0, 13.1, 13.1], "log10_prefactor": 18.3}, {"step": "TiCl2* → TiCl* + Cl*", "rev-vdW-DF2": [0.85, 1.15, 0.5, 2.7, 4.2], "r²SCAN+rVV10": [0.92, 1.27, -0.7, 1.6, 3.3], "optB88-vdW": [0.84, 1.16, 0.4, 2.6, 4.1], "RPBE": [0.79, 1.19, 0.1, 2.3, 3.9], "bonds_at_the_saddle": "Ti–Cl 3.40 Å", "log10_prefactor": 12.8}, {"step": "TiCl* → Ti* + Cl*", "rev-vdW-DF2": [0.63, 0.82, 3.6, 5.2, 6.2], "r²SCAN+rVV10": [0.68, 0.88, 3.0, 4.7, 5.8], "optB88-vdW": [0.6, 0.81, 3.7, 5.2, 6.3], "RPBE": [0.62, 0.87, 3.2, 4.8, 5.9], "bonds_at_the_saddle": "Ti–Cl 5.00 Å", "log10_prefactor": 12.4}, {"step": "Ti(Cp)* + Cl* → TiCpCl*", "rev-vdW-DF2": [-0.8, 0.34, 8.6, 9.3, 9.8], "r²SCAN+rVV10": [-0.77, 0.37, 8.3, 9.1, 9.6], "optB88-vdW": [-0.76, 0.34, 8.6, 9.3, 9.8], "RPBE": [-0.64, 0.35, 8.5, 9.2, 9.7], "bonds_at_the_saddle": "Ti–Cl 2.95 Å", "log10_prefactor": 12.3}, {"step": "TiCpCl* + Cl* → TiCpCl2*", "rev-vdW-DF2": [0.24, 0.82, 3.3, 4.9, 6.0], "r²SCAN+rVV10": [0.2, 0.8, 3.5, 5.1, 6.1], "optB88-vdW": [0.22, 0.78, 3.7, 5.2, 6.3], "RPBE": [0.25, 0.77, 3.8, 5.3, 6.3], "bonds_at_the_saddle": "Ti–Cl 3.76 Å", "log10_prefactor": 12.1}, {"step": "Ti* → Ti(s)", "reaction_energy_eV": {"rev-vdW-DF2": -0.28, "r²SCAN+rVV10": -0.21, "optB88-vdW": -0.27, "RPBE": -0.27}}, {"step": "1/2 Ti(s) + Si* → 1/2 TiSi2(s)", "times": "2", "reaction_energy_eV": {"rev-vdW-DF2": -0.21, "r²SCAN+rVV10": -0.22, "optB88-vdW": -0.13, "RPBE": -0.18}}]}]}, "competing_reactions": {"fastest_steps_of_each_reactant_and_ligand": {"TiCpCl3*": [{"step": "TiCpCl3* → TiCpCl2* + Cl*", "values": "as above"}, {"step": "TiCpCl3* + Si* → TiCpCl2* + SiCl*", "rev-vdW-DF2": [-0.46, 0.63, 5.4, 6.6, 7.4], "r²SCAN+rVV10": [-0.61, 0.69, 4.7, 6.0, 6.9], "optB88-vdW": [-0.46, 0.65, 5.2, 6.4, 7.3], "RPBE": [-0.84, 0.57, 6.0, 7.1, 7.8], "bonds_at_the_saddle": "Ti–Cl 3.85 Å, Cl–Si 2.70 Å", "log10_prefactor": 12.1}, {"step": "TiCpCl3* → TiCl3* + (Cp)*", "note": "Its top is the highest of several saddles.", "rev-vdW-DF2": [-1.58, 1.11, 1.9, 3.9, 5.3], "r²SCAN+rVV10": [-1.63, 1.2, 0.9, 3.1, 4.6], "optB88-vdW": [-1.57, 1.12, 1.8, 3.7, 5.1], "RPBE": [-1.74, 1.23, 0.6, 2.8, 4.4], "bonds_at_the_saddle": "Ti–C 3.60 Å", "log10_prefactor": 13.6}, {"step": "TiCpCl3* → TiCpCl3(g)", "rev-vdW-DF2": [2.83, 2.83, -11.2, -6.2, -2.6], "r²SCAN+rVV10": [2.91, 2.91, -12.2, -6.9, -3.3], "optB88-vdW": [2.86, 2.86, -11.6, -6.5, -2.9], "RPBE": [0.94, 0.94, 8.9, 10.4, 11.5], "log10_prefactor": 18.7}], "Si3H8*": [{"step": "Si3H8* → SiH3SiH2SiH2* + H*", "rev-vdW-DF2": [-0.61, 0.12, 13.0, 13.1, 13.1], "r²SCAN+rVV10": [-0.5, 0.28, 11.3, 11.7, 12.0], "optB88-vdW": [-0.65, 0.09, 13.0, 13.1, 13.1], "RPBE": [-0.66, 0.11, 13.0, 13.1, 13.1], "bonds_at_the_saddle": "Si–H 1.93 Å", "log10_prefactor": 14.1}, {"step": "Si3H8* → SiH3SiHSiH3* + H*, with no saddle by assumption", "values": "as above"}, {"step": "Si3H8* → SiH3SiHSiH3* + H*", "rev-vdW-DF2": [-0.62, 0.12, 12.1, 12.3, 12.5], "r²SCAN+rVV10": [-0.6, 0.14, 11.9, 12.1, 12.3], "optB88-vdW": [-0.65, 0.11, 12.2, 12.4, 12.6], "RPBE": [-0.61, 0.12, 12.1, 12.3, 12.5], "bonds_at_the_saddle": "Si–H 2.16 Å", "log10_prefactor": 13.4}, {"step": "Si3H8* → Si3H8(g)", "rev-vdW-DF2": [2.23, 2.23, -4.1, 0.1, 3.0], "r²SCAN+rVV10": [2.44, 2.44, -6.4, -1.8, 1.4], "optB88-vdW": [1.89, 1.89, -0.5, 3.1, 5.5], "RPBE": [0.68, 0.68, 12.4, 13.1, 13.1], "log10_prefactor": 19.7}], "(Cp)*": [{"step": "(Cp)* → cyclo[CCHCHCHCH]* + H*", "rev-vdW-DF2": [0.13, 1.44, -1.1, 1.3, 2.9], "r²SCAN+rVV10": [0.13, 1.53, -2.1, 0.5, 2.3], "optB88-vdW": [0.15, 1.53, -2.1, 0.5, 2.3], "RPBE": [0.32, 1.64, -3.3, -0.5, 1.4], "bonds_at_the_saddle": "C–H 1.67 Å", "log10_prefactor": 13.9}]}, "the_precursor_alone": {"about": "One dose and purge of the precursor on the clean face at 400 °C, in rev-vdW-DF2's simulation.", "gases_given_off_less_taken_up_per_nm2": {"TiCpCl3(g)": -2.9, "H2(g)": 2.1, "TiCl4(g)": 1.9, "HCl(g)": 0.03}, "left_on_each_nm2": {"Si*": 3.8, "cyclo[CCCHCHCH]*": 1.1, "TiCpCl*": 0.98, "C2*": 0.79, "cyclo[CH(Si)CHCHCHCH]*": 0.34, "CCHC*": 0.12}, "one_of_its_routes": "TiCpCl3(g) → 1/3 TiCpCl* + 2/3 TiCl4(g) + 2/3 cyclo[CCCHCHCH]* + 2/3 H2(g)", "steps": [{"step": "TiCpCl3(g) → TiCpCl3*", "values": "as above"}, {"step": "TiCpCl3* → TiCpCl2* + Cl*", "values": "as above"}, {"step": "TiCpCl2* → TiCpCl* + Cl*", "times": "1/3", "values": "as above"}, {"step": "TiCpCl2* → TiCl2* + (Cp)*", "times": "2/3", "values": "as above"}, {"step": "(Cp)* → cyclo[CCHCHCHCH]* + H*", "times": "2/3", "values": "as above"}, {"step": "cyclo[CCHCHCHCH]* → cyclo[CCCHCHCH]* + H*", "times": "2/3", "rev-vdW-DF2": [0.05, 0.95, 4.8, 6.3, 7.3], "r²SCAN+rVV10": [0.01, 0.94, 4.9, 6.4, 7.4], "optB88-vdW": [0.09, 1.03, 3.9, 5.5, 6.7], "RPBE": [0.23, 1.13, 2.9, 4.7, 6.0], "bonds_at_the_saddle": "C–H 1.44 Å", "log10_prefactor": 14.6}, {"step": "TiCl2* + Cl* → TiCl3*", "times": "2/3", "rev-vdW-DF2": [0.17, 0.89, 2.9, 4.5, 5.7], "r²SCAN+rVV10": [0.11, 0.93, 2.4, 4.1, 5.4], "optB88-vdW": [0.17, 0.94, 2.3, 4.0, 5.3], "RPBE": [0.16, 1.04, 1.3, 3.2, 4.6], "bonds_at_the_saddle": "Ti–Cl 3.29 Å", "log10_prefactor": 12.3}, {"step": "TiCl3* + Cl* → TiCl4*, with no saddle by assumption", "times": "2/3", "note": "Many starts of TiCl4* fell apart as they relaxed on the learned potential PET-MAD, so the simulation lets it split and rejoin with no saddle, beside any path that has one. DFT didn't test that.", "reaction_energy_eV": {"rev-vdW-DF2": 1.0, "r²SCAN+rVV10": 1.05, "optB88-vdW": 1.11, "RPBE": 1.45}}, {"step": "TiCl4* → TiCl4(g)", "times": "2/3", "rev-vdW-DF2": [3.29, 3.29, -16.9, -11.0, -6.9], "r²SCAN+rVV10": [3.49, 3.49, -19.1, -12.8, -8.4], "optB88-vdW": [3.26, 3.26, -16.6, -10.7, -6.6], "RPBE": [1.53, 1.53, 1.8, 4.4, 6.3], "log10_prefactor": 17.9}, {"step": "2 H* → H2*", "times": "2/3", "values": "as above"}, {"step": "H2* → H2(g)", "times": "2/3", "values": "as above"}]}, "by_thermodynamics": {"about": "Each reactant's most favourable overall reaction by itself or with the film, whatever its rate, among the calculated solids and this network's gases, by rev-vdW-DF2's free energy at 300 °C.", "TiCpCl3": {"reaction": "19/12 TiSi2(s) + TiCpCl3(g) → 19/6 SiC(s) + 11/6 TiC(s) + 3/4 TiCl4(g) + 5/2 H2(g)", "electronic energy, and free energy at 200, 300 and 400 °C with each gas at 1 bar, in eV": {"rev-vdW-DF2": [-2.31, -3.86, -4.05, -4.25], "r²SCAN+rVV10": [-2.66, -4.21, -4.41, -4.6], "optB88-vdW": [-2.83, -4.38, -4.57, -4.77], "RPBE": [-0.76, -2.31, -2.51, -2.7]}, "agreement": "The functionals agree on the sign at 300 °C, where they differ by up to 2.06 eV, or 53% of its mean size."}, "Si3H8": {"reaction": "Si3H8(g) → 3 Si(s) + 4 H2(g)", "electronic energy, and free energy at 200, 300 and 400 °C with each gas at 1 bar, in eV": {"rev-vdW-DF2": [-0.87, -2.29, -2.55, -2.82], "r²SCAN+rVV10": [-0.72, -2.15, -2.41, -2.68], "optB88-vdW": [-0.78, -2.2, -2.47, -2.74], "RPBE": [-0.21, -1.63, -1.89, -2.16]}, "agreement": "The functionals agree on the sign at 300 °C, where they differ by up to 0.66 eV, or 28% of its mean size."}}, "decomposition_in_the_gas": {"method": "Single points in Gaussian bases in our DFT code, on PBE0-D3(BJ) structures, for the single steps that a search with the learned potential OrbMol-v2 found likeliest. Saddles have transition-state theory's rates, and bonds that break without one a ceiling, from rejoining at every collision. The rates are for 10 Pa of the vapour in 100 Pa of N2, and are forward ones alone, so less is lost where the products rejoin. Surfaces, chains and routes of several steps aren't counted, and can be far faster. Against 5 measured rates of silanes' and aluminium alkyls' eliminations at high pressure, the rates were off by a mean factor of 18.1 in ωB97M-V, 19.8 in PBE0-D3(BJ) and 86.0 in r²SCAN-D4. As free-energy barriers, in ωB97M-V, 8 differences between them of over 0.2 eV (0.68 on average) were 29% off, and 100% had the right sign. So ωB97M-V missed our pass mark (tenfold, with differences under 50% off and 85% right in sign). No transition metal's rate was checked, nor the slowing at low pressure. These rates aren't in the simulation.", "TiCpCl3": {"fastest_at_400_°C": "TiCpCl3 → TiCl3 + Cp", "doubts": ["Some of these results are doubtful; see the notes after them."], "log10 of a ceiling on the calculated channels' forward rate per second at 200, 300 and 400 °C": {"ωB97M-V": [-12.3, -6.8, -3.0], "PBE0-D3(BJ)": [-13.6, -7.9, -3.9], "r²SCAN-D4": [-15.0, -9.1, -4.9], "ωB97M(2)": [-17.0, -10.7, -6.3], "CCSD(T)": [-16.8, -10.5, -6.1]}, "notes_on_the_results": {"doubts": ["ωB97M-V's energy of TiCpCl3 → TiCl3 + Cp is 40 kJ/mol below CCSD(T)'s 346 (both electronic), so the main value is unsure."]}}, "Si3H8": {"fastest_at_400_°C": "Si3H8 → SiH3SiH + SiH4", "log10 of a ceiling on the calculated channels' forward rate per second at 200, 300 and 400 °C": {"ωB97M-V": [-6.4, -2.3, 0.6], "PBE0-D3(BJ)": [-8.8, -4.2, -1.2], "r²SCAN-D4": [-8.9, -4.2, -1.1], "ωB97M(2)": [-6.9, -2.7, 0.2], "CCSD(T)": [-7.0, -2.7, 0.2]}}}}, "simulated_growth": {"about": "Simulated every 25 °C. Growth is the metal's atoms a nm² in the last cycle, and counts from 0.15. It's unlimited, as in chemical vapour deposition, if it's over 30 or if a dose of the precursor by itself still deposits over a quarter as much after 200 to 1,900 s of it, on the shared steps, which lack any traps or routes that this cycle's add. That deposit may then still be changing, by tenfold or more. What one reactant deposits otherwise is named at about that share, and etching is a net loss of the metal. Such rates assume an endless supply of gas. Self-limited growth needn't be saturated, since the cycle may clear the residues that stop a reactant by itself. A window is where growth is self-limited, the metal's share of the deposit is within 9 at.% of the film's, the precursor doesn't go on depositing with its residues, and no foreign solid is named. One is named only if it's favoured at the end of every dose (in unlimited growth, of the precursor's), among the elements and the incomplete set of compounds, nearly all binary, that were calculated. The face also has to hold over one atom a nm² of each of its foreign elements, even if only in whole ligands, so a solid may be favoured within a window too. Of several, the one that gains most for each of its atoms is named, though another may be more stable. All four functionals put every checked deposition from a halide, a carbonyl or RuO4 too far uphill, by about half of its enthalpy's mean size, so a lack of growth, or etching, may be false even where they agree.", "doubt": "The precursor's carbon has no sink in the model's main runs, so any that stays shuts the face, and limits the growth by assumption. A lack of deposition by the precursor alone, or a window's upper end, is therefore no sign that it's stable. In the other limit, if its carbon can also become graphite with no barrier, which may be too easy, the precursor alone first goes on depositing at 425 °C in rev-vdW-DF2. Only bare C atoms and chains become graphite, so any other fragments can jam the face, and delay that by over 100 K. Near or below the simulated amounts of Si*, DFT's layers rebuild the face or react, so their saturation is unsure, and a real face may go on reacting.", "rev-vdW-DF2": {"outcomes": {"50 °C": "no growth of TiSi2", "75 to 350 °C": "no growth of TiSi2, with solid SiC favoured", "375 to 650 °C": "no growth of TiSi2, with solid C favoured"}, "°C": [100, 150, 200, 250, 300, 350, 400], "Ti in a cycle": [0, 0, 0, 0, 0, 0, 0], "Si in a cycle": [0, 0, 0, 0, 0, 0.007, 0], "Ti from the precursor alone, with no sink for its carbon": [0, 0, 0, 0, 0, 0.0098, 0], "Ti from the precursor alone, if its residues can form solids, and its carbon graphite, with no barrier": [0, 0, 0, 0, 0, 0, 0.092], "still_changing_in_the_last_cycle": "350 °C", "C left in broken ligands by its first dose": [0.033, 1.7, 3.6, 5.9, 6.2, 8.1, 9.8], "at_400_°C_where_the_cycles_give_no_growth": {"left_on_each_nm2": {"Si*": 15, "C2*": 8.1}, "most_limiting_step": "The face is still slowly filling with C, of which the doses remove less than they bring."}}, "r²SCAN+rVV10": {"outcomes": {"50 to 75 °C": "no growth of TiSi2", "100 to 500 °C": "no growth of TiSi2, with solid SiC favoured", "525 to 650 °C": "no growth of TiSi2, with solid C favoured"}, "°C": [100, 150, 200, 250, 300, 350, 400], "Ti in a cycle": [0, 0, 0, 0, 0, 0, 0], "Si in a cycle": [0, 0, 0, 0, 0, 0, 0], "Ti from the precursor alone, with no sink for its carbon": [0, 0, 0, 0, 0, 0, 0.017], "Ti from the precursor alone, if its residues can form solids, and its carbon graphite, with no barrier": [0, 0, 0, 0, 0, 0, 0.013], "still_changing_in_the_last_cycle": "400 °C", "C left in broken ligands by its first dose": [0, 0.014, 3.9, 3.8, 5.3, 4.9, 6.3], "at_400_°C_where_the_cycles_give_no_growth": {"left_on_each_nm2": {"Si*": 14, "C2*": 8.1}, "most_limiting_step": "The face is still slowly filling with C, of which the doses remove less than they bring."}}, "optB88-vdW": {"outcomes": {"50 °C": "no growth of TiSi2", "75 to 375 °C": "no growth of TiSi2, with solid SiC favoured", "400 to 650 °C": "no growth of TiSi2, with solid C favoured"}, "°C": [100, 150, 200, 250, 300, 350, 400], "Ti in a cycle": [0, 0, 0, 0, 0, 0.0063, 0], "Si in a cycle": [0, 0, 0, 0, 0, 0.013, 0], "Ti from the precursor alone, with no sink for its carbon": [0, 0, 0, 0, 0, 0, 0.017], "Ti from the precursor alone, if its residues can form solids, and its carbon graphite, with no barrier": [0, 0, 0, 0, 0, 0, 0.085], "C left in broken ligands by its first dose": [0.049, 2.3, 2.8, 6.7, 6.0, 7.6, 8.6], "at_400_°C_where_the_cycles_give_no_growth": {"left_on_each_nm2": {"Si*": 14, "C2*": 8.1}, "most_limiting_step": "None was found within a few cycles, but making CHC* + H* → C2H2* ten times faster both ways helps later. Over the last 20 of 200 more cycles the mean growth is 7.8e-06 with that haste, and 3.8e-06 without. No other step was followed so long."}}, "RPBE": {"outcomes": {"50 to 75 °C": "no growth of TiSi2", "100 to 275 °C": "no growth of TiSi2, with solid SiC favoured", "300 to 650 °C": "no growth of TiSi2, with solid C favoured"}, "°C": [100, 150, 200, 250, 300, 350, 400], "Ti in a cycle": [0, 0, 0, 0, 0, 0, 0], "Si in a cycle": [0, 0, 0, 0, 0, 0.0095, 0], "Ti from the precursor alone, with no sink for its carbon": [0, 0, 0, 0, 0, 0, 0.027], "Ti from the precursor alone, if its residues can form solids, and its carbon graphite, with no barrier": [0, 0, 0, 0, 0, 0, 0.029], "still_changing_in_the_last_cycle": "500 °C", "C left in broken ligands by its first dose": [0, 0.3, 0.069, 0.21, 2.3, 4.5, 5.1], "at_400_°C_where_the_cycles_give_no_growth": {"left_on_each_nm2": {"Si*": 14, "C2*": 4.7, "CCHC*": 0.84}, "most_limiting_step": "The face is still slowly filling with C, of which the doses remove less than they bring."}}, "rev-vdW-DF2, if every adsorbate crowds every other": {"50 to 100 °C": "no growth of TiSi2", "125 to 300 °C": "no growth of TiSi2, with solid SiC favoured", "325 to 650 °C": "no growth of TiSi2, with solid C favoured"}, "rev-vdW-DF2, if a metal atom can join or leave the film with one halogen, as at a kink": {"50 °C": "no growth of TiSi2", "75 to 350 °C": "no growth of TiSi2, with solid SiC favoured", "375 to 650 °C": "no growth of TiSi2, with solid C favoured"}}, "one_simulated_cycle": {"about": "Cycle 100 of rev-vdW-DF2's simulation at 400 °C, on each nm². Only the largest amounts are given.", "doses": [{"dose": "TiCpCl3", "gases_given_off_less_taken_up": {}, "left_after_its_purge": {"Si*": 15, "C2*": 8.1}, "change_in_solids": {}}, {"dose": "Si3H8", "gases_given_off_less_taken_up": {}, "left_after_its_purge": {"Si*": 15, "C2*": 8.1}, "change_in_solids": {}}]}, "simulated_window_up_to_400_°C": {"rev-vdW-DF2": "none", "r²SCAN+rVV10": "none", "optB88-vdW": "none", "RPBE": "none", "agreement": "No functional has one.", "rev-vdW-DF2, if every adsorbate crowds every other": "none", "rev-vdW-DF2, if the steps whose tops weren't found have no barrier": "none", "rev-vdW-DF2, if a metal atom can join or leave the film with one halogen, as at a kink": "none"}}